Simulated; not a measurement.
{"formula": "La4IrO7", "space_group": "C2/m", "property": "magnetic moments under pressure", "method": {"name": "r²SCAN, from cells of slightly less and more volume with the shape and atoms relaxed, at 0 K", "program": "dft", "known_error": "In our tests of r²SCAN on three strongly magnetic metals, the net moment's fall with pressure was within 12% of the measured one in two of them, but three times too small in YFe₂, and in 29 crystals whose d ln m/d ln V was 1 or more, another meta-GGA found no magnetic order in half, and typically differed by a factor of two in the rest."}, "notes": ["The values leave out spin–orbit coupling.", "The remaining notes are on the crystal's structure and ground state.", "Without a U, r²SCAN can turn an insulating oxide or halide with moments into a metal.", "r²SCAN can give a metal moments that are too large, or that the real one lacks, and can choose the wrong order."], "caution": "Some of these results are doubtful; see the notes after them.", "structure": {"cell": {"a": 13.613, "b": 3.939, "c": 9.494, "beta": 132.93}, "sites": [["La", "4i", 0.2488, 0, 0.8387], ["La", "4i", 0.4156, 0, 0.6133], ["Ir", "2a", 0, 0, 0], ["O", "2b", 0, 0.5, 0], ["O", "4i", 0.0911, 0, 0.895], ["O", "4i", 0.2044, 0, 0.5563], ["O", "4i", 0.3736, 0, 0.3107]], "relaxed_in": "r²SCAN", "starting_structure": "a calculated one from the Alexandria database"}, "values": {"log_moment_slope_with_log_volume": null, "hydrostatic_bulk_modulus_GPa": 118}, "ground_state": {"method": "r²SCAN", "program": "dft", "energy_above_hull_meV_per_atom": 60, "magnetic_order": "ferromagnetic", "kind_of_order_is_decided_in_this_method": false}, "notes_on_the_results": {"notes": ["With 2% less and more volume (steps of 0.02 in ln V), and the shape and atoms relaxed, in the same magnetic order, the pressure changes by +2.51 and −2.20 GPa, which is a bulk modulus of 118 GPa. Each 1% of volume changes a by 0.15%, b by 0.20% and c by 0.48%, and the angles too.", "The moments are too weak for a slope, at 0.031 μB per atom. From the squeezed cell to the stretched one, the integral of the spin density's size is 0.031, 0.031 and 0.051 μB per atom.", "Its elastic constants didn't settle whether the structure is mechanically stable, and these results are for it with its symmetry kept.", "The remaining notes are on the crystal's structure and ground state.", "The magnetic order is undecided, since the lowest states are too close to rank with confidence.", "The ground state's Fermi level lies about 0.6 eV below a gap of about 1.1 eV, with 1 hole between them for every 12 atoms.", "Spin–orbit coupling takes the ground state's largest spin moment from 0.27 to 0.12 μB."]}, "run_times": {"this_property": ["r²SCAN relaxation in a fixed cell, 9 runs (12 atoms, 540 k-points, spin-polarised): from 40 s (3 steps) to 1.7 min (6 steps) on 16 vCPUs (AMD EPYC), summing to 11 min."]}}